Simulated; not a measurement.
{"formula": "SnO2", "space_group": "Pa-3", "property": "relaxed structure and formation energy", "method": {"name": "r²SCAN", "program": "dft", "known_error": "On oxides and halides in our tests, it missed measured formation enthalpies by 0.07 eV per atom and volumes by 1% on average. Its competing phases and elements may have used any of our builds. Put on one zero, their energies agreed within 0.13 meV per atom in nine of ten, but about one magnetic run in fifty ended in another state."}, "notes": ["A learned potential took the relaxation's first steps, and DFT finished it. No distortion of lower symmetry was looked for, except any that an order of spins or orbitals brings, so the crystal may be unstable against one.", "The values with spin–orbit coupling rest on a further run, with no atom moved. All the others leave it out.", "The hull is built from a list of measured and predicted phases of these elements, in the same method. Most of those were relaxed by a learned potential and then loosely by DFT, which in a few left the potential's cell as it was.", "The formation energy is relative to grey Sn and O₂ molecules.", "The gap of an oxide of Zn, Cd, In or tetravalent Sn in r²SCAN is often half the real one."], "values": {"formation_energy_eV_per_atom": -1.77, "energy_above_hull_meV_per_atom": 99, "cohesive_energy_eV_per_atom": 4.75, "band_gap_eV": 1.59, "gap_is_direct": false, "least_direct_gap_eV": 1.68, "density_g_per_cm3": 7.54, "volume_Å3_per_atom": 11.06, "magnetic_order": "none", "formation_energy_with_spin_orbit_eV_per_atom": -1.762, "band_gap_with_spin_orbit_eV": 1.6, "least_direct_gap_with_spin_orbit_eV": 1.68, "dimensions_of_bonding": 3, "is_polar": false, "nearest_neighbours_Å": {"Sn–O": 2.08}, "neighbours": {"Sn": "6 O at 2.08 Å [SnO₆ octahedron, angles 81 to 99°]", "O": "3 Sn at 2.08 Å"}, "shortest_distances_of_other_pairs_Å": {"Sn–Sn": 3.61}, "lowest_mixture_of_other_formulas": [{"formula": "Sn2O3", "space_group": "R-3", "share_of_atoms": 0.833, "formation_energy_eV_per_atom": -1.62, "structure_is_from": "OQMD"}, {"formula": "O2", "space_group": "C2/m", "share_of_atoms": 0.167, "formation_energy_eV_per_atom": -0.028, "structure_is_from": "the Materials Project"}], "energy_above_that_mixture_meV_per_atom": -415}, "measured": ["Measured on SnO2 (tetragonal): band gap 3.6 eV (bulk value).", "Measured on SnO2 (rutile, P42/mnm): band gap 3.8 eV (powder, UV-vis-NIR diffuse reflectance).", "Measured on SnO2 (P42/mnm): band gap 3.3 eV (powder, diffuse-reflectance absorption edge).", "Measured on SnO2 (tetragonal, P42/mnm): band gap 3.54 eV (300 K).", "Measured on SnO2 (P42/mnm): band gap 3.54 eV.", "Measured on SnO2 (tetragonal, P42/mnm): band gap 3.6 eV.", "Measured on SnO2 (P42/mnm): cohesive energy 4.76 eV per atom (heats of formation).", "Measured on SnO2 (tetragonal, P42/mnm): cohesive energy 4.7372 eV per atom (0 K).", "Measured on SnO2 (P42/mnm): cohesive energy 330 kcal/mol (atomization energy per formula unit).", "Measured on SnO2 (P42/mnm): density 6.95 g/cm³ (298 K).", "Measured on SnO2 (cassiterite, P42/mnm): density 7.02 g/cm³.", "Measured on SnO2 (cassiterite, P42/mnm): density 6.95 g/cm³ (single crystal).", "Measured on SnO2 (rutile, P42/mnm): formation enthalpy -138.8 kcal/mol.", "Measured on SnO2 (cassiterite, P42/mnm): formation enthalpy -581 kJ/mol (298 K).", "Measured on SnO2 (P42/mnm): formation enthalpy -138.1 kcal/mol (291 K).", "Measured on SnO2 (P42/mnm): volume 11.91 Å³/atom (diffraction)."], "structure": {"cell": {"a": 5.101}, "sites": [["Sn", "4a", 0, 0, 0], ["O", "8c", 0.3397, 0.3397, 0.3397]], "relaxed_in": "r²SCAN", "before_relaxation": {"source": "a calculated one from the Materials Project", "space_group": "Pa-3", "cell": {"a": 5.175}, "sites": [["Sn", "4a", 0, 0, 0], ["O", "8c", 0.3389, 0.3389, 0.3389]]}}, "notes_on_the_results": {"notes": ["Through its 6 O, Sn shares corners with 12 Sn (Sn–O–Sn 120°).", "The crystal lies 99 meV per atom above another structure of this formula, one from the Materials Project in space group P4_2/mnm. That structure has a formation energy of −1.869 eV per atom and 12.1 Å³ per atom, and is listed with 6 atoms in its primitive cell. On its own mesh of k-points, that structure's gap is 1.8 eV in r²SCAN.", "No moments survive from a start with parallel spins.", "The band gap is indirect, from a point near k = (0.36, 0, 0.12) to Γ. The least direct gap lies at Γ. Here k is in the reciprocal axes of the conventional cell."]}, "run_times": {"relaxation_and_ground_state": ["r²SCAN single point, 3 runs (12 atoms): from 3 s (250 k-points) to 4 s (5×5×5 k-mesh, spin-polarised) on 4 vCPUs (AMD EPYC), summing to 10 s.", "r²SCAN relaxation (12 atoms, 5×5×5 k-mesh, 6 steps): 4 s on 4 vCPUs (AMD EPYC).", "r²SCAN single point with band energies, 2 runs (12 atoms, 5×5×5 k-mesh): 3 s (bands at 12 k-points) and 8 s (bands at 36 k-points) on 4 vCPUs (AMD EPYC).", "r²SCAN+SOC single point with band energies (12 atoms, 54 k-points, bands at 7 k-points): 5 s on 4 vCPUs (AMD EPYC).", "Together these used 2.0 vCPU-minutes."]}}